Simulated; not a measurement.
{"formula": "Rb2PbGeI6", "space_group": "Fm-3m", "property": "spin–orbit splittings at the band edges", "method": {"name": "r²SCAN with spin–orbit coupling", "program": "dft", "known_error": "In our tests on 11 semiconductors with no atom heavier than tellurium, r²SCAN's split-off energies were typically 5% under the measured ones (in Carrier and Wei, arXiv:cond-mat/0403409), while its gaps are usually too narrow, and its spin splittings have had only one test against measurement (Sakano et al., arXiv:1205.3005)."}, "notes": ["The bands, and so the gap, were made self-consistent with spin–orbit coupling, with no atom moved.", "The crystal has an inversion, which with time reversal keeps every level twofold, so no band's spins are split.", "The remaining notes are on the crystal's structure and ground state.", "The ground state's two gaps alone don't show whether spin–orbit coupling has inverted the bands.", "Without spin–orbit coupling, the gap in r²SCAN+rVV10 of a compound of Pb, Bi or Po can be far wider than the real one, as it is in PbTe and Bi₂Te₃.", "With spin–orbit coupling a gap in r²SCAN+rVV10 is usually too narrow, unless the bands are inverted, so it needn't be nearer the real one than the gap without."], "caution": "Some of these results are doubtful; see the notes after them.", "values": {"r²SCAN_gap_without_the_coupling_eV": 0.99, "r²SCAN_gap_with_the_coupling_eV": 0.19, "valence_top_at": "Γ", "conduction_bottom_at": "Γ", "valence_spin_splitting_meV": 0, "valence_spin_splitting_coefficient_α_eV_Å": 0, "conduction_split_off_energy_eV": 0.96, "conduction_spin_splitting_meV": 0, "conduction_spin_splitting_coefficient_α_eV_Å": 0}, "structure": {"cell": {"a": 12.101}, "sites": [["Rb", "8c", 0.25, 0.25, 0.25], ["Pb", "4a", 0, 0, 0], ["Ge", "4b", 0.5, 0.5, 0.5], ["I", "24e", 0.2581, 0, 0]], "relaxed_in": "r²SCAN+rVV10", "starting_structure": "a calculated one from the Alexandria database"}, "ground_state": {"method": "r²SCAN+rVV10", "program": "dft", "energy_above_hull_meV_per_atom": 71, "magnetic_order": "none"}, "notes_on_the_results": {"notes": ["In so narrow a gap the coupling may have inverted the bands, which this calculation doesn't check.", "Without the coupling, the conduction edge at Γ is a threefold level. With it, the edge there is twofold, counting spins, and a fourfold level lies 958 meV higher, which is the split-off energy.", "Without the coupling, the valence edge isn't a threefold level that lies clear of the other bands, so it gets no split-off energy."]}, "run_times": {"this_property": ["r²SCAN single point, 2 runs (10 atoms): 11 s (3×3×3 k-mesh) and 16 s (5×5×5 k-mesh) on 4 vCPUs (Intel Xeon).", "r²SCAN single point with band energies, 2 runs (10 atoms, 4×4×4 k-mesh): 14 s (bands at 2 k-points) and 27 s (bands at 32 k-points) on 4 vCPUs (Intel Xeon).", "r²SCAN+SOC single point with band energies (10 atoms, 4×4×4 k-mesh, with a search for the band edges over many further k-points): 15 s on 16 vCPUs (Intel Xeon).", "Together these used 8.5 vCPU-minutes."]}}